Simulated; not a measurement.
{"formula": "Ag5AuTe3", "space_group": "C2/c", "property": "plasma frequency and Fermi velocity", "method": {"name": "r²SCAN", "program": "The DFT code and BoltzTraP2 26.3.1", "known_error": "In our tests on 28 metals, its plasma frequencies missed the measured ones by 13% in the median and were mostly too high, most of all in the magnets Fe and FeSn, at 1.7 and 2.6 times the measured."}, "notes": ["BoltzTraP2 interpolated the bands from 2806 irreducible k-points. The sums over the Fermi surface are at 300 K, without spin–orbit coupling. The plasma frequency is Drude's, unscreened. All electrons are taken to have one mean free path λ, which isn't calculated. Correlations that make electrons heavier are left out.", "The remaining notes are on the crystal's structure and ground state.", "r²SCAN puts Cu's and Ag's filled d levels too high, so such a compound's gap is typically 0.6 to 1.1 eV too narrow, and can close."], "caution": "Some of these results are doubtful; see the notes after them.", "structure": {"cell": {"a": 14.924, "b": 6.066, "c": 9.98, "beta": 104.74}, "sites": [["Ag", "4e", 0, 0.2425, 0.25], ["Ag", "8f", 0.1635, 0.2492, 0.636], ["Ag", "8f", 0.1686, 0.239, 0.1442], ["Au", "4e", 0, 0.7325, 0.25], ["Te", "4a", 0, 0, 0], ["Te", "8f", 0.1676, 0.4992, 0.8811]], "relaxed_in": "r²SCAN", "starting_structure": "a calculated one from the Alexandria database"}, "values": {"plasma_frequency_eV": 0.85, "rms_fermi_velocity_1e5_m_per_s": 3.92, "resistivity_times_mean_free_path_1e-16_ohm_m2": 279, "lowest_plasma_frequency_eV": 0.77, "highest_plasma_frequency_eV": 0.93, "resistivity_times_mean_free_path_along_best_axis_1e-16_ohm_m2": 247, "resistivity_times_mean_free_path_along_worst_axis_1e-16_ohm_m2": 328}, "ground_state": {"method": "r²SCAN", "program": "dft", "energy_above_hull_meV_per_atom": 73, "magnetic_order": "none"}, "notes_on_the_results": {"notes": ["The plasma frequency is 0.93 eV at 6° from the normal to the ab plane, 0.85 along b and 0.77 at 6° from a, with a root mean square of 0.85. On their own k-mesh, these sums have 0.044 states per eV and atom at the Fermi level.", "The resistivity times λ is 247 × 10⁻¹⁶ Ω m² at 3° from the normal to the ab plane, 274 along b and 328 at 3° from a, with a harmonic mean of 279.", "In this method it has few carriers, whose number rests on a slight overlap of the bands, so these figures are only rough."]}, "run_times": {"this_property": ["r²SCAN single point with band energies, 13 runs (18 atoms, 120 k-points): from 22 s (bands at 57 k-points) to 1.7 min (bands at 320 k-points) on 16 vCPUs, summing to 16 min.", "BoltzTraP2, band interpolation and Boltzmann transport, 5 runs (18 atoms, 4 bands): from 2 s (57 irreducible k-points) to 33 s (2,806 irreducible k-points) on 4 vCPUs (Intel Xeon), summing to 44 s.", "Together these used 4.3 vCPU-hours."]}}